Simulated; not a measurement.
{"formula": "Ti2MnCo5B2", "space_group": "P4/mbm", "property": "relaxed structure and formation energy", "method": {"name": "r²SCAN", "program": "dft", "known_error": "On magnetic metals in our tests, it missed measured formation enthalpies by 0.08 eV per atom and volumes by 2% on average. Its competing phases and elements may have used any of our builds. Put on one zero, their energies agreed within 0.13 meV per atom in nine of ten, but about one magnetic run in fifty ended in another state."}, "notes": ["A learned potential took the relaxation's first steps, and DFT finished it. No distortion of lower symmetry was looked for, except any that an order of spins or orbitals brings, so the crystal may be unstable against one.", "The hull is built from a list of measured and predicted phases of these elements, in the same method. Most of those were relaxed by a learned potential and then loosely by DFT, which in a few left the potential's cell as it was.", "In our tests the cohesive energies of 22 transition metals missed by 0.4 eV per atom on average, and a compound carries its elements' errors in proportion.", "The states at the Fermi level are averaged over about 0.1 eV.", "A label such as Co1 counts that element's sites, in the structure's order.", "Our list of phases has no other structure of this formula, so none was compared.", "r²SCAN puts the magnetic metals Cr, Fe and Co too low in energy beside many of their compounds, so one that has been made can seem unstable, most of all where that element is among its competing phases. In our tests, the formation energies of CoSb, Co₂P, Zr₂Co, HfCo₂, FeGe, FeSi and Cr₃Si lay about 0.1 to 0.2 eV per atom above measured ones, but those of Pt's alloys with Cr or Fe (CrPt₃, FePt, FePt₃ and Fe₃Pt) lay about as far below.", "r²SCAN can give a metal moments that are too large, or that the real one lacks, and can choose the wrong order."], "structure": {"cell": {"a": 8.468, "c": 2.929}, "sites": [["Ti", "4g", 0.1762, 0.6762, 0], ["Mn", "2a", 0, 0, 0], ["Co", "2c", 0, 0.5, 0.5], ["Co", "8j", 0.069, 0.2196, 0.5], ["B", "4g", 0.3795, 0.8795, 0]], "relaxed_in": "r²SCAN", "before_relaxation": {"source": "a calculated one from the Open Quantum Materials Database", "space_group": "P4/mbm", "cell": {"a": 8.447, "c": 2.968}, "sites": [["Ti", "4g", 0.1759, 0.6759, 0], ["Mn", "2a", 0, 0, 0], ["Co", "2c", 0, 0.5, 0.5], ["Co", "8j", 0.0706, 0.2188, 0.5], ["B", "4g", 0.3789, 0.8789, 0]]}}, "values": {"formation_energy_eV_per_atom": -0.454, "energy_above_hull_meV_per_atom": 32, "cohesive_energy_eV_per_atom": 5.32, "band_gap_eV": 0.0, "states_at_fermi_level_per_eV_per_atom": 0.32, "unenhanced_sommerfeld_coefficient_mJ_per_K2_per_mol_of_atoms": 0.76, "density_g_per_cm3": 7.39, "volume_Å3_per_atom": 10.5, "magnetic_order": "ferromagnetic", "kind_of_order_is_decided_in_this_method": true, "net_moment_μB_per_formula_unit": 5.4, "dimensions_of_bonding": 3, "is_polar": false, "nearest_neighbours_Å": {"Co–B": 2.04, "Ti–B": 2.43, "Mn–Co": 2.44}, "neighbours": {"Ti": "3 B (1 at 2.43 and 2 at 2.56 Å), 10 Co (2 at 2.57, 4 at 2.63 and 4 at 2.69 Å), 2 Ti at 2.93 Å and 2 Mn at 3.12 Å", "Mn": "8 Co at 2.44 Å, 2 Mn at 2.93 Å and 4 Ti at 3.12 Å", "Co1": "4 B at 2.06 Å, 4 Co at 2.45 Å and 4 Ti at 2.57 Å", "Co2": "2 B at 2.04 Å (92° apart), 2 Mn at 2.44 Å, 4 Co (1 at 2.45, 1 at 2.53 and 2 at 2.76 Å) and 4 Ti (2 at 2.63 and 2 at 2.69 Å)", "B": "6 Co (4 at 2.04 and 2 at 2.06 Å) and 3 Ti (1 at 2.43 and 2 at 2.56 Å)"}, "lowest_mixture_of_other_formulas": [{"formula": "TiMnCo2", "space_group": "Fm-3m", "share_of_atoms": 0.4, "formation_energy_eV_per_atom": -0.378, "structure_is_from": "the Materials Project"}, {"formula": "TiB2", "space_group": "P6/mmm", "share_of_atoms": 0.3, "formation_energy_eV_per_atom": -1.115, "structure_is_from": "the Materials Project"}, {"formula": "Co", "share_of_atoms": 0.3}], "energy_above_that_mixture_meV_per_atom": 32}, "notes_on_the_results": {"notes": ["The formation energy is relative to ω-Ti (lower in r²SCAN than its usual form), antiferromagnetic δ-Mn (lower in r²SCAN than its usual form), ferromagnetic fcc Co (lower in r²SCAN than its usual form) and α-rhombohedral B.", "The relaxed crystal is itself among the listed phases, one from OQMD."]}, "run_times": {"relaxation_and_ground_state": ["The learned potential PET-OMat, first guess at the structure, which DFT may not use (20 atoms): 11 s on 4 vCPUs (AMD EPYC).", "r²SCAN single point (20 atoms, 40 k-points, spin-polarised): 23 s on 4 vCPUs (AMD EPYC).", "r²SCAN single point, 19 runs (spin-polarised): from 14 s (20 atoms, 224 k-points, light settings) to 66 s (40 atoms, 128 k-points, light settings) on 16 vCPUs, summing to 11 min.", "r²SCAN relaxation, 4 runs (20 atoms, spin-polarised): from 25 s (224 k-points, 5 steps) to 49 s (396 k-points, 5 steps) on 16 vCPUs (AMD EPYC), summing to 2.6 min.", "r²SCAN single point (20 atoms, 224 k-points, spin-polarised, light settings): 4.2 min on 16 vCPUs (AMD EPYC).", "r²SCAN single point with band energies (20 atoms, 396 k-points, bands at 133 k-points, spin-polarised): 52 s on 16 vCPUs (AMD EPYC).", "Together these used 4.9 vCPU-hours."]}}